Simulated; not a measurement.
{"formula": "FeSe2F2", "space_group": "Cmmm", "property": "magnetocrystalline anisotropy and orbital moments", "method": {"name": "r²SCAN with spin–orbit coupling, by second variation with a local stand-in for r²SCAN's exchange–correlation kernel in the spins' response", "program": "dft", "known_error": "On 20 ferromagnetic metals in our tests, given their measured structures and orders, it had the measured easy direction for 15 and the anisotropy constant within a factor of two for 10, but another order can reverse its sign."}, "notes": ["The finest k-mesh has 1,728 points, with 110 empty bands and a smearing of 0.1 eV.", "In the calculated order, spins are opposed in all of the Fe–Fe pairs at 3.75 Å and in none at 5.31 Å. The real crystal's pattern can be another.", "The remaining notes are on the crystal's structure and ground state.", "Without a U, r²SCAN+rVV10 can turn an insulating oxide or halide with moments into a metal.", "r²SCAN+rVV10 can give a metal moments that are too large, or that the real one lacks, and can choose the wrong order."], "structure": {"cell": {"a": 7.502, "b": 7.514, "c": 6.694}, "sites": [["Fe", "4e", 0.25, 0.25, 0], ["Se", "4h", 0.2348, 0, 0.5], ["Se", "4j", 0, 0.2326, 0.5], ["F", "4g", 0.1962, 0, 0], ["F", "4i", 0, 0.304, 0]], "relaxed_in": "r²SCAN+rVV10", "starting_structure": "a calculated one from the Alexandria database"}, "values": {"anisotropy_constant_MJ_per_m3": null}, "ground_state": {"method": "r²SCAN+rVV10", "program": "dft", "energy_above_hull_meV_per_atom": 254, "magnetic_order": "antiferromagnetic"}, "notes_on_the_results": {"notes": ["None of the figures below is given as a value, since it is an oxide or a halide that comes out as a metal, which is often false and then spoils the anisotropy.", "Spin–orbit coupling is added to the collinear state by second variation. In r²SCAN the spin moments within atomic spheres are Fe ±3.46 μB.", "The easiest direction comes out as b. Spins along a cost 0.004 meV per magnetic atom more, and along c, the hardest, 1.080. The barrier between the first two is K = 0.006 MJ/m³, to within about 0.017 from the k-points and their smearing.", "Orbital moments within atomic spheres, in second variation, with the spins along b and then along a, and positive where parallel to the atom's spin: Fe 0.053 and 0.053 μB.", "The remaining notes are on the crystal's structure and ground state.", "The crystal's relaxation began in space group P4/mbm with 10 atoms in the primitive cell, and didn't keep that symmetry."]}, "run_times": {"this_property": ["r²SCAN single point with force-theorem magnetic anisotropy, 2 runs (10 atoms, 216 k-points, spin-polarised): 53 s and 2.8 min (1,728-point k-mesh for the non-self-consistent bands) on 16 vCPUs (AMD EPYC).", "pymatgen, Ewald sums of magnetic dipoles: 1 s on 4 vCPUs (AMD EPYC).", "Together these used 59 vCPU-minutes."]}}